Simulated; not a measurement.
{"formula": "AlTaO4", "space_group": "C2/m", "property": "point defect", "of": {"defect": "N on O's site", "site": ["O", "4i", 0.3585, 0, 0.2974]}, "method": {"name": "r²SCAN supercell at one k-point, searched from several starting structures in PBEsol, relaxed in VASP, given its energies by single points in our DFT code, corrected for its size, and set against HSE06's band edges", "program": "VASP 6.6.1 for the supercells' structures, with our DFT code for their energies, our DFT code for the band edges and the permittivity, and pydefect 0.10.1 for the correction", "known_error": "Twenty-four acceptors' levels were 0.26 eV from measured ones on average, and mostly too deep; formation energies were 0.5 eV off for Schottky and Frenkel pairs, nearly all in halides, and a like calculation of neutral oxygen vacancies was 0.8 eV off. All those tests but the oxygen vacancies' had VASP's energies for the supercells, and not our DFT code's. The cells weren't relaxed again in our DFT code, which would usually change the energies only slightly. A capture's relaxation and emission peak are more sensitive to that."}, "notes": ["Only the nearest neighbours are listed, so longer bonds may be left out. In such a compound of Ta, HSE06's gap may be too wide as well as too narrow, and the levels' depths err with it. The edges' error also passes into the formation energies of charged states, and of those with a shallow or localised carrier.", "The remaining notes are on the crystal's structure and ground state.", "A real form can lie above another if it is made at high pressure or temperature. DFT can also misrank two forms, as r²SCAN puts rutile above anatase, and hcp Co above bcc.", "In a wide-gap oxide of Ti, V, Nb, Ta, Mo or W, the gap in r²SCAN is typically 0 to 15% below the measured edge of absorption, by our tests."], "caution": "Some of these results are doubtful; see the notes after them.", "values": {"host_band_gap_eV": 5.74, "stable_charges": [0, -1], "further_charges_may_be_stable": true, "transition_levels": [{"charges": "0/-1", "above_valence_band_eV": 2.4, "below_conduction_band_eV": 3.34}], "formation_energy_with_fermi_level_at_valence_band_top_eV": {"0": 2.57, "-1": 4.97}, "formation_energy_with_fermi_level_in_mid_gap_eV": 2.1, "growth_for_these_energies": {"favours_the_defect": "most", "chemical_potentials_from_elements_at_0_K_eV": {"N": -1.03, "O": -3.62}, "in_equilibrium_with": ["N₂ gas at 1000 K and 1 bar", "solid Al₂O₃ from the Materials Project", "solid TaON from the Materials Project"]}, "unpaired_electrons": {"0": 1, "-1": 0}, "capture_of_a_carrier": {"charge_before": 0, "captures": "electron", "zero_phonon_line_eV": 3.34, "relaxation_energy_eV": 1.21, "mean_phonon_energy_meV": 64, "huang_rhys_factor": null, "classical_barrier_to_nonradiative_capture_eV": null, "emission_peak_if_radiative_eV": 2.13, "emission_width_at_300_K_eV": 0.71}}, "structure": {"cell": {"a": 12.131, "b": 3.779, "c": 6.457, "beta": 107.69}, "sites": [["Al", "4i", 0.2009, 0, 0.3208], ["Ta", "4i", 0.1057, 0, 0.7334], ["O", "4i", 0.0576, 0, 0.3646], ["O", "4i", 0.1413, 0, 0.026], ["O", "4i", 0.2623, 0, 0.642], ["O", "4i", 0.3585, 0, 0.2974]], "relaxed_in": "r²SCAN", "starting_structure": "a measured one from the Crystallography Open Database"}, "ground_state": {"method": "r²SCAN", "program": "our DFT code", "energy_above_hull_meV_per_atom": 7, "magnetic_order": "none"}, "notes_on_the_results": {"notes": ["Charges from +1 to −1 were calculated, in a supercell of 96 atoms whose images lie 9.9 Å apart. There, at one mean-value k-point, away from Γ, VASP relaxed eight defect structures with PBEsol, and then, with r²SCAN, the best at each charge that the defect held. A relaxation stops, often at its first step in the second functional, once it is predicted to gain under 4 meV more in the first or 8 meV in the second, and that gain is counted. One that runs out of steps may have up to 50 meV left. The size correction (after Kumagai and Oba) uses a static permittivity of 9.0 to 13.3 by axis. Of three sites it is on the one that is lowest at a charge of −1, by 0.46 and 0.67 eV in PBEsol. Its other charges were started only there, and on another site its levels may differ. Of the four sites that O has, only three were calculated.", "Aligned by the mean electrostatic potential, HSE06's valence-band top lies 0.76 eV below r²SCAN's, and its conduction-band bottom 0.33 eV above r²SCAN's, whose gap is 4.65 eV with the supercell's settings. These values leave out spin–orbit coupling, which hardly changes the ground state's gap. Unless it is said below, a deep level stays put while those edges move, so its depth changes by that edge's shift.", "The formation energies and levels are from single points in our DFT code with r²SCAN, at the same k-point, on the structures that VASP relaxed: the perfect cell's and the defect's at charges of +1, 0 and −1. The elements' energies are our DFT code's too, as the chemical potentials are. The structures, the spins, the orbitals that decide which states count and the relaxation that follows a capture are VASP's. So are r²SCAN's own gap and band edges above, and the energy by which the perfect crystal traps a carrier, which therefore compares only roughly with the energies here.", "At a charge of −1, it has 2 Ta at 1.91 Å and 1 Al at 1.95 Å, where O had 1 Al at 1.96 Å and 2 Ta at 1.96 Å. At a charge of 0, with one unpaired electron and 64% of the atoms' spin on one N, it has 1 Al at 1.99 Å and 2 Ta at 2.01 Å, where O had 1 Al at 1.96 Å and 2 Ta at 1.96 Å. At a charge of +1, it has 1 Al at 2.00 Å and 2 Ta at 2.04 Å, where O had 1 Al at 1.96 Å and 2 Ta at 1.96 Å.", "At a charge of 0 the defect can capture an electron from the conduction-band bottom, which frees 3.34 eV. The atoms then move, by 2.3 amu^½ Å in mass-weighted distance, and give 1.21 eV to phonons, so the emission peaks at 2.13 eV. Of that relaxation, 0.34 eV is the correction for the cell's size, mostly for the ions' polarisation beyond it. The motion and its forces are only those within the cell. By the forces that set off that motion, the phonons' mean energy is 64 meV. That makes the band 0.66 eV wide at half its height in the cold, and 0.71 eV at 300 K. The classical barrier to capture and the Huang–Rhys factor are too sensitive to the small forces that were left on the initial structure to be given. Any error in HSE06's gap passes into these energies. Stiff modes rule the phonons' mean energy, so a Huang–Rhys factor made from it would be a lower bound. The electron is taken from its band's edge, though by this method it first traps itself in this crystal, by 0.38 eV, which would lower the zero-phonon line by as much. In our tests in GaN, this method's emission peaks were 0.15 to 0.9 eV too low.", "At a charge of +1, but for the move of the valence-band top to HSE06's, holes are bound hardly more deeply than in the perfect crystal, if at all, and may lie on the host. So that charge isn't counted. Whether a charge more positive than 0 is stable isn't known, since that turns on an energy that this method can't give.", "These numbers aren't settled, and are only for information. With the Fermi level at the valence-band top, the formation energy came out at 1.99 eV at a charge of +1. Counted from the valence-band top, the runs put the level (+1/0) at 0.58 eV.", "N₂ and O₂ are taken as no richer than at 1000 K and 1 bar, and all else is at 0 K. With the Fermi level less than 0.77 eV below the conduction-band bottom its energy is below zero, so it would form until it had pushed the Fermi level back.", "The remaining notes are on the crystal's structure and ground state.", "The crystal lies 7 meV per atom above another structure of this formula, a measured one (COD 9004254) in space group Pbcn."]}, "run_times": {"this_property": ["Our DFT code, r²SCAN single point, 5 runs: from 5 s (12 atoms, 72 k-points) to 80 s (96 atoms, 1 k-point, spin-polarised) on 4 vCPUs (Intel Xeon), summing to 3.3 min.", "Our DFT code, HSE06 single point with band energies (12 atoms, 36 k-points, bands at 7 k-points): 35 s on 16 vCPUs (AMD EPYC).", "Our DFT code, r²SCAN single point with band energies (12 atoms, 128 k-points, bands at 4 k-points): 8 s on 4 vCPUs (AMD EPYC).", "Our DFT code, r²SCAN DFPT Γ-point phonons, permittivity and Born charges with their ground state (12 atoms, 72 k-points, further k-points of its own for the field's response): 15 s on 16 vCPUs (AMD EPYC).", "pydefect, finite-size charge corrections, 10 runs: 3 s each on 4 vCPUs (AMD EPYC), summing to 30 s.", "Its runs, timed or not, include those on the perfect crystal, and any on an element, but not those behind its hull of competing phases."]}}